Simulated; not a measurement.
{"formula": "SrGeO3", "space_group": "C2/c", "property": "core-level binding energy in X-ray photoemission", "of": {"line": "Ge 3d5/2"}, "method": {"name": "HSE06 without the valence electrons' spin–orbit coupling, with a core electron taken out of one atom in a supercell of 90 atoms, and the valence electrons relaxed (ΔSCF)", "program": "dft", "known_error": "In our tests without moments, this calculation in HSE06 put 15 measured lines of elements past Ti too low by 0.4 to 2.8 eV, so only differences between one element's crystals should be set against measurements."}, "notes": ["The hole leaves the supercell charged. The DFT code adds 0.64 eV for its periodic images, with the electrons' permittivity of 2.8 to 3.0 that it gives in r²SCAN.", "Counted from the valence band's top, an energy tells as much of that top as of the atom's charge, and a spectrum that is counted from the Fermi level would lie higher.", "The sites of Ge are numbered as the structure lists them, and a value without a site is the mean over its atoms.", "The energies are the calculation's own, with no measured line to set their scale. In the supercell, the DFT code's search for a lower state of the electrons was off. Satellites, vibrations and surfaces are left out.", "The remaining notes are on the crystal's structure and ground state.", "The gap in r²SCAN is typically 20 to 30% too narrow, by our tests."], "values": {"binding_energy_from_the_valence_band_top_eV": 28.23, "binding_energy_from_the_valence_band_top_by_site_eV": {"Ge1": 28.21, "Ge2": 28.23}, "counted_from": "the valence band's top"}, "structure": {"cell": {"a": 12.562, "b": 7.273, "c": 11.265, "beta": 111.34}, "sites": [["Sr", "4c", 0.25, 0.25, 0], ["Sr", "8f", 0.0858, 0.2437, 0.4993], ["Ge", "4e", 0, 0.8433, 0.25], ["Ge", "8f", 0.1295, 0.4525, 0.2463], ["O", "4e", 0, 0.3504, 0.25], ["O", "8f", 0.0506, 0.0612, 0.899], ["O", "8f", 0.1161, 0.3011, 0.7486], ["O", "8f", 0.1251, 0.4066, 0.0951], ["O", "8f", 0.2276, 0.4038, 0.3944]], "relaxed_in": "r²SCAN", "starting_structure": "a measured one from the Crystallography Open Database"}, "ground_state": {"method": "r²SCAN", "program": "dft", "energy_above_hull_meV_per_atom": 0, "magnetic_order": "none"}, "notes_on_the_results": {"notes": ["The same calculation in plain r²SCAN gives a mean of 29.84 eV. Part of that difference is the core's own, and alike in all of the element's crystals."]}, "run_times": {"this_property": ["HSE06 single point (30 atoms, 15 k-points): 95 s on 16 vCPUs (AMD EPYC).", "r²SCAN DFPT permittivity and Born charges with their ground state (30 atoms, 24 k-points, 96-point k-mesh for the field's response in a reduced basis): 8.4 min on 16 vCPUs (AMD EPYC).", "pydefect, image-charge correction: 2 s on 4 vCPUs (Intel Xeon).", "HSE06 ΔSCF core-level binding energy from a ground state and a spin-polarised core-hole run, 2 runs (90 atoms, 5 k-points): 23 to 33 min each on 32 vCPUs (AMD EPYC).", "r²SCAN single point (30 atoms, 15 k-points): 8 s on 4 vCPUs (AMD EPYC).", "r²SCAN ΔSCF core-level binding energy from a ground state and a spin-polarised core-hole run, 2 runs (90 atoms, 5 k-points): 83 to 93 s each on 16 vCPUs (AMD EPYC).", "Together these used 33 vCPU-hours."]}}